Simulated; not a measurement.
{"subject": "A step of wet etching: the Si–C bond of Si(OH)F₂–CH₂SiH₃, attacked in water by water, helped by NH₃, with 3 further water molecules", "context": "The cluster is a free molecule that stands for one site of SiC or SiCO, with no lattice to hold it. The etchant is met in ammonia and the SC-1 clean. Clusters and etchants are crossed systematically, so this needn't be a workable etch, and one step's rate isn't a film's etch rate.", "cluster_smiles": "O[Si:1](F)(F)[CH2:2][SiH3]", "etchant_smiles": "[OH2:3].N", "numbered_atoms": "1 is the centre, 2 leaves it, and 3 or an atom like it attacks. Protons on N, O, S and halogens are free to move, so the names are of the starting forms.", "total_charge": 0, "method": {"search": "A learned potential (OrbMol-v2), with a correction for the solvent that we fitted to DFT, searched at random for the complexes, intermediates and saddles, with protons passing directly or by way of the other molecules. It kept only paths on which the named etchant breaks the named bond, though a water may bind the centre too, and which leave the cluster's other bonds whole. So an attack by another of the molecules, on another bond or on a capping group may be faster. Most of that search ran on a quicker network that we taught to copy the potential, which then refined the lowest. All structures are closed shells, so no path by way of radicals, or of the solid's own electrons and holes, was searched.", "structures_and_vibrations": "B3LYP-D4 in PySCF, in a C-PCM continuum of water with SMD's radii (but at least 2 Å for metals), then converged the lowest candidates, followed each saddle downhill to both its ends by relaxations in short steps, and gave the vibrations, by differences of its forces. Its basis is def2-SVP on H to F, and def2-TZVP on heavier atoms without the main groups' f functions, with diffuse functions on N, chalcogens and halogens. Every structure, vibration and energy here is from DFT or beyond. ", "energies": "Final energies are single points by PySCF, in the def2-TZVPD basis with density fitting, in SMD's continuum of water at 25 °C, with SMD18's radii for Br and I and at least 2 Å for each metal. Elements past Kr have def2's scalar-relativistic core potentials, and there is no other relativity, no spin–orbit coupling and no counterpoise correction. The second continuum is C-PCM, with 1.2 times the van der Waals radii (1.32 Å for H, and at least 2.4 Å for metals) and no surface tensions. The values in a vacuum are on the same structures. There most ions with two or more negative charges don't bind their last electrons, which only the basis holds in. CCSD(T) is a composite estimate of its basis limit in a vacuum, with ωB97M-V's solvation energy added: Hartree–Fock in quadruple zeta, MP2's correlation extrapolated from triple and quadruple zeta (both by PySCF), and Psi4's DLPNO-CCSD(T) less its local MP2 in triple zeta, with its normal cut-offs, but for a tight one on pairs and looser ones on triples. The bases are jun-cc-pV(n+d)Z for H, B to F and Al to Cl, cc-pwCVnZ for the d block, and aug-cc-pwCVnZ less its highest diffuse shell for the heavier p block, with core potentials from Cu on. The d block's outer cores and the heavier p block's d shells are correlated, and other cores are frozen. On 14 small reactions of ours, the local approximation was 0.014 eV (0.6% of their mean size) from canonical CCSD(T) on average, and at most 0.04 eV (3%), and bound every complex a little too weakly.", "charges_and_bond_orders": "Charges, Wiberg's bond orders (both in intrinsic atomic orbitals) and frontier levels are ωB97M-V's in SMD. Atoms are numbered by their lines in that point's own structure, and angles are in degrees.", "free_energies": "A free energy adds to each method's energy the zero-point and thermal terms of a rigid rotor and harmonic oscillator, with Grimme's free-rotor entropy for soft modes, at 1 mol/L. Each state is the lowest arrangement that was found for it, with no symmetry number or entropy of conformers, so values are for one bond. Changes of conformer and of hydrogen bonds, the moves of protons away from an intermediate's centre or within the reactants' and products' complexes, and a metal's uptake of water are all taken to be fast.", "barriers_and_rates": "The barrier is the largest rise in free energy along the path, from the separate reactants, their complex, or any intermediate that is reached before that rise's top. B3LYP-D4, with estimated thermal terms, judges which minima off the path are so reached. But where such a minimum seemed deep enough to raise the barrier, and its way in lay within about 30 kJ/mol of that top, ωB97M-V at 25 °C settles it for all methods. Every method's barrier is along the path that is lowest by ωB97M-V, which needn't be its own lowest. Rates are Eyring's, with no tunnelling or recrossing. The continuum is that of pure water at 25 °C at every temperature, which is a rough stand-in for a hot or concentrated bath, and its own entropy is counted in the energy. Bringing molecules together costs a gas's entropy here, so a barrier from the separate reactants probably grows too fast with temperature, by roughly 15 kJ/mol in 100 K, and these rates give no reliable activation energy."}, "known_errors": "These calculations missed their check against measurements, in every method. On 31 measured rates of molecules in water, ωB97M-V's barriers are 13 kJ/mol (17%) off on average, which is over a hundredfold in rate. It orders 49 of 53 clearly different pairs of molecules' rates rightly, but its differences are about as far off as the measured ones are large. Against 19 etch rates of Si, Ge and their compounds, each taken as one site's barrier, it's 27 kJ/mol (30%) off, and orders only 16 of 21 clear pairs rightly, so it doesn't predict selectivities. Its 22 activation energies are 30 kJ/mol (51%) too low on average. No molecule tested an oxidation, fluoride's attack on Si, or any bond of Si or Ge but Si–O, and nothing tested HfO₂, ZrO₂, a low-k film or any III–V compound but AlN. Water's own path also runs in such a bath, so a barrier above water's doesn't mean that this etchant slows the step. In our own tests, three new searches in place of the one, with an earlier and less thorough way of following them up, moved 102 barriers by 4 kJ/mol (6%) on average, 13 of them by over 10, and by at most 26. Converging and vibrating the structures again in a triple-zeta basis on every atom moved 21 smaller cases' barriers by 1.2 kJ/mol (1.4%) on average, and by at most 4. The forces leave out the grid's response. Adding it, on a finer grid, moved 34 structures' free energies by 0.3 kJ/mol on average (0.4% of a typical barrier), and by at most 3.", "separate_reactants": {"about": "The zero of every level is the cluster alone at 1 mol/L, and the etchant together with its waters at 1 mol/L, each in the continuum.", "cluster": {"centre": "Si2", "centre's_charge": 1.97, "centre's_neighbours": [{"atoms": "Si2–C5", "group": "CH₂(Si), which leaves", "length_ang": 1.821, "bond_order": 0.82, "charge": -1.16}, {"atoms": "Si2–O1", "group": "OH", "length_ang": 1.62, "bond_order": 0.81, "charge": -0.9, "hydrogen_bonds_accepted": 0, "angle_from_the_leaving_atom": 112}, {"atoms": "Si2–F3", "group": "F", "length_ang": 1.612, "bond_order": 0.63, "charge": -0.58, "hydrogen_bonds_accepted": 0, "angle_from_the_leaving_atom": 111}, {"atoms": "Si2–F4", "group": "F", "length_ang": 1.612, "bond_order": 0.63, "charge": -0.58, "hydrogen_bonds_accepted": 0, "angle_from_the_leaving_atom": 111}], "highest_filled_eV": -11.476, "lowest_empty_eV": 0.779}, "etchant_with_its_waters": {"molecules": "NH₃ + 4 H₂O", "highest_filled_eV": -10.638, "imaginary_modes_counted_as_real_per_cm": ["34i"]}}, "mechanism": "associative: the centre takes a new group, and the bond breaks afterwards", "lowest_path_found": [{"point": "the reactants' complex", "molecules": "Si₂CH₅OF₂⁻ + NH₄⁺ + 4 H₂O", "free_energy_at_25_C_kJ_per_mol": {"ωB97M-V": 0.8, "PBE0-D3(BJ)": -8.2, "r²SCAN-D4": -8.3, "LC-ωPBE-D3(BJ)": -3.4, "ωB97M-V in C-PCM": 2.0}, "energy_without_thermal_terms_by_ωB97M-V_kJ_per_mol": -60.7, "centre": "Si2", "centre's_charge": 1.9, "centre's_neighbours": [{"atoms": "Si2–C5", "group": "CH₂(Si), which leaves", "length_ang": 1.844, "bond_order": 0.77, "charge": -1.15}, {"atoms": "Si2–O1", "group": "O", "length_ang": 1.576, "bond_order": 0.98, "charge": -1.04, "hydrogen_bonds_accepted": 3, "angle_from_the_leaving_atom": 117}, {"atoms": "Si2–F3", "group": "F", "length_ang": 1.631, "bond_order": 0.6, "charge": -0.6, "hydrogen_bonds_accepted": 0, "angle_from_the_leaving_atom": 108}, {"atoms": "Si2–F4", "group": "F", "length_ang": 1.63, "bond_order": 0.6, "charge": -0.6, "hydrogen_bonds_accepted": 0, "angle_from_the_leaving_atom": 108}]}, {"point": "saddle 1", "what": "Between the two ends of its descents, Si2–O7 forms and H19 moves from O7 to N8.", "unstable_mode_per_cm": "103i", "that_mode_mostly_changes": ["Si2–O7"], "free_energy_at_25_C_kJ_per_mol": {"ωB97M-V": 39.7, "PBE0-D3(BJ)": 41.2, "r²SCAN-D4": 34.6, "LC-ωPBE-D3(BJ)": 40.7, "ωB97M-V in C-PCM": 44.6}, "energy_without_thermal_terms_by_ωB97M-V_kJ_per_mol": -21.2, "centre": "Si2", "centre's_charge": 1.89, "centre's_neighbours": [{"atoms": "Si2–C5", "group": "CH₂(Si), which leaves", "length_ang": 1.85, "bond_order": 0.79, "charge": -1.12}, {"atoms": "Si2–O1", "group": "OH", "length_ang": 1.64, "bond_order": 0.76, "charge": -0.9, "hydrogen_bonds_accepted": 1, "angle_from_the_leaving_atom": 123}, {"atoms": "Si2–F3", "group": "F", "length_ang": 1.63, "bond_order": 0.62, "charge": -0.59, "hydrogen_bonds_accepted": 0, "angle_from_the_leaving_atom": 118}, {"atoms": "Si2–F4", "group": "F", "length_ang": 1.665, "bond_order": 0.55, "charge": -0.63, "hydrogen_bonds_accepted": 0, "angle_from_the_leaving_atom": 99}, {"atoms": "Si2–O7", "group": "OH₂", "length_ang": 2.19, "bond_order": 0.25, "charge": -0.72, "hydrogen_bonds_accepted": 1, "angle_from_the_leaving_atom": 86}], "other_changing_bonds": [{"atoms": "O7–H19", "length_ang": 1.051, "bond_order": 0.62}, {"atoms": "N8–H19", "length_ang": 1.569, "bond_order": 0.23}]}, {"point": "intermediate 1", "what": "an adduct", "molecules": "Si₂CH₇O₂F₂⁻ + NH₄⁺ + 3 H₂O", "free_energy_at_25_C_kJ_per_mol": {"ωB97M-V": -6.1, "PBE0-D3(BJ)": -4.4, "r²SCAN-D4": -9.0, "LC-ωPBE-D3(BJ)": -7.1, "ωB97M-V in C-PCM": -2.5}, "energy_without_thermal_terms_by_ωB97M-V_kJ_per_mol": -82.6, "centre": "Si2", "centre's_charge": 1.85, "centre's_neighbours": [{"atoms": "Si2–C5", "group": "CH₂(Si), which leaves", "length_ang": 1.873, "bond_order": 0.74, "charge": -1.12}, {"atoms": "Si2–O1", "group": "OH", "length_ang": 1.691, "bond_order": 0.69, "charge": -0.87, "hydrogen_bonds_accepted": 1, "angle_from_the_leaving_atom": 121}, {"atoms": "Si2–F3", "group": "F", "length_ang": 1.743, "bond_order": 0.47, "charge": -0.67, "hydrogen_bonds_accepted": 0, "angle_from_the_leaving_atom": 93}, {"atoms": "Si2–F4", "group": "F", "length_ang": 1.75, "bond_order": 0.44, "charge": -0.63, "hydrogen_bonds_accepted": 1, "angle_from_the_leaving_atom": 93}, {"atoms": "Si2–O9", "group": "OH", "length_ang": 1.696, "bond_order": 0.67, "charge": -0.89, "hydrogen_bonds_accepted": 1, "angle_from_the_leaving_atom": 120}]}, {"point": "saddle 2", "what": "Between the two ends of its descents, Si2–C5 breaks and H25 moves from O10 to C5.", "unstable_mode_per_cm": "437i", "that_mode_mostly_changes": ["C5–H25"], "free_energy_at_25_C_kJ_per_mol": {"ωB97M-V": 130.7, "PBE0-D3(BJ)": 124.1, "r²SCAN-D4": 118.2, "LC-ωPBE-D3(BJ)": 139.7, "ωB97M-V in C-PCM": 133.0}, "energy_without_thermal_terms_by_ωB97M-V_kJ_per_mol": 68.0, "centre": "Si2", "centre's_charge": 2.01, "centre's_neighbours": [{"atoms": "Si2–C5", "group": "CH₂(Si), which leaves", "length_ang": 2.748, "bond_order": 0.15, "charge": -1.21}, {"atoms": "Si2–O1", "group": "OH", "length_ang": 1.64, "bond_order": 0.73, "charge": -0.87, "hydrogen_bonds_accepted": 1, "angle_from_the_leaving_atom": 84}, {"atoms": "Si2–F3", "group": "F", "length_ang": 1.622, "bond_order": 0.6, "charge": -0.6, "hydrogen_bonds_accepted": 0, "angle_from_the_leaving_atom": 174}, {"atoms": "Si2–F4", "group": "F", "length_ang": 1.609, "bond_order": 0.63, "charge": -0.58, "hydrogen_bonds_accepted": 0, "angle_from_the_leaving_atom": 84}, {"atoms": "Si2–O10", "group": "OH", "length_ang": 1.63, "bond_order": 0.77, "charge": -0.94, "hydrogen_bonds_accepted": 1, "angle_from_the_leaving_atom": 72}], "other_changing_bonds": [{"atoms": "C5–H25", "length_ang": 1.766, "bond_order": 0.18}, {"atoms": "O10–H25", "length_ang": 1.045, "bond_order": 0.62}], "other_imaginary_modes_counted_as_real_per_cm": ["16i"]}, {"point": "the products' complex", "molecules": "SiH₃O₃F₂⁻ + SiCH₆ + NH₄⁺ + 2 H₂O", "free_energy_at_25_C_kJ_per_mol": {"ωB97M-V": -93.4, "PBE0-D3(BJ)": -84.3, "r²SCAN-D4": -99.0, "LC-ωPBE-D3(BJ)": -91.2, "ωB97M-V in C-PCM": -90.3}, "energy_without_thermal_terms_by_ωB97M-V_kJ_per_mol": -163.7, "centre": "Si2", "centre's_charge": 1.95, "centre's_neighbours": [{"atoms": "Si2–C5", "group": "CH₃(Si), which leaves", "length_ang": 4.693, "bond_order": 0, "charge": -0.88}, {"atoms": "Si2–O1", "group": "OH", "length_ang": 1.687, "bond_order": 0.66, "charge": -0.88, "hydrogen_bonds_accepted": 1}, {"atoms": "Si2–F3", "group": "F", "length_ang": 1.705, "bond_order": 0.48, "charge": -0.65, "hydrogen_bonds_accepted": 0}, {"atoms": "Si2–F4", "group": "F", "length_ang": 1.722, "bond_order": 0.48, "charge": -0.66, "hydrogen_bonds_accepted": 0}, {"atoms": "Si2–O7", "group": "OH", "length_ang": 1.687, "bond_order": 0.67, "charge": -0.88, "hydrogen_bonds_accepted": 1}, {"atoms": "Si2–O10", "group": "OH", "length_ang": 1.675, "bond_order": 0.7, "charge": -0.92, "hydrogen_bonds_accepted": 0}]}], "barrier": {"at_25_C_kJ_per_mol": {"ωB97M-V": 136.8, "PBE0-D3(BJ)": 132.3, "r²SCAN-D4": 127.2, "LC-ωPBE-D3(BJ)": 146.8, "ωB97M-V in C-PCM": 135.5}, "range_over_the_methods_kJ_per_mol": 19.6, "that_range_as_percent_of_ωB97M-V's_barrier": 14, "by_ωB97M-V_it_runs": "from intermediate 1 to saddle 2", "its_parts_by_ωB97M-V_kJ_per_mol": {"energy_in_a_vacuum": 158.4, "the_continuum": -7.8, "zero_point_energy": -12.3, "thermal_enthalpy": 0.4, "minus_T_times_entropy": -1.9}, "the_same_rise_by_the_structures'_B3LYP-D4_kJ_per_mol": 143.6}, "rates": [{"celsius": 25, "barrier_by_ωB97M-V_kJ_per_mol": 136.8, "log10_of_the_rate_per_second_with_1_mol_per_L_of_etchant": {"ωB97M-V": -11.2, "PBE0-D3(BJ)": -10.4, "r²SCAN-D4": -9.5, "LC-ωPBE-D3(BJ)": -12.9, "ωB97M-V in C-PCM": -10.9}, "log10_of_the_dilute_rate_constant_from_the_separate_reactants_by_ωB97M-V_L_per_mol_s": -10.1}, {"celsius": 80, "barrier_by_ωB97M-V_kJ_per_mol": 141.7, "log10_of_the_rate_per_second_with_1_mol_per_L_of_etchant": {"ωB97M-V": -8.1, "PBE0-D3(BJ)": -7.1, "r²SCAN-D4": -6.2, "LC-ωPBE-D3(BJ)": -9.4, "ωB97M-V in C-PCM": -8.4}}], "net_reaction": {"about": "That bond's reaction with the neutral reagent, between separate molecules in the continuum with no explicit water, each at 1 mol/L but for water, which is pure. Against eight measured equilibria, ωB97M-V's net reactions are 28 kJ/mol (109%) too favourable for the four in which HF replaces a borate's OH, and 6 (47%) off on average for the rest.", "smiles": "O + O[Si](F)(F)C[SiH3] >> C[SiH3] + O[Si](O)(F)F", "free_energy_at_25_C_kJ_per_mol": {"ωB97M-V": -88.8, "PBE0-D3(BJ)": -83.5, "r²SCAN-D4": -93.7, "LC-ωPBE-D3(BJ)": -82.4, "CCSD(T)": -90.6, "ωB97M-V in C-PCM": -95.6}, "energy_without_thermal_terms_by_ωB97M-V_kJ_per_mol": -73.1}, "starts_in_the_search": 8196, "series": ["Si–CH₂SiH₃, with OH or F on the centre, in which what changes is the number of F groups on the centre", "Si(OH)F₂–CH₂SiH₃ with each etchant"], "structures_ang": {"the separate cluster": ["O -2.133 -0.373 -1.530", "Si -1.218 0.187 -0.316", "F -1.182 1.797 -0.374", "F -1.950 -0.107 1.090", "C 0.461 -0.518 -0.341", "Si 1.703 0.136 0.915", "H -3.053 -0.086 -1.651", "H 0.880 -0.361 -1.351", "H 0.367 -1.610 -0.201", "H 1.187 -0.039 2.296", "H 1.958 1.580 0.682", "H 2.980 -0.606 0.781"], "the reactants' complex": ["O 0.701 -0.254 -0.798", "Si 1.524 -1.557 -0.467", "F 2.870 -1.202 0.382", "F 2.168 -2.208 -1.815", "C 0.631 -2.891 0.441", "Si -0.239 -2.377 2.022", "O -2.946 1.115 0.546", "N -0.152 1.675 0.957", "O 1.571 1.771 -2.285", "O 0.704 3.840 -0.722", "O -1.882 -0.389 -1.474", "H -2.139 -1.323 -1.466", "H 1.338 -3.707 0.675", "H -0.132 -3.311 -0.238", "H -0.839 -3.558 2.695", "H 0.714 -1.739 2.968", "H -1.323 -1.404 1.733", "H -2.649 0.511 -0.183", "H -3.316 0.528 1.222", "H 0.215 1.619 1.910", "H -1.189 1.583 0.967", "H 1.136 1.705 -3.148", "H 1.058 3.156 -1.346", "H -0.910 -0.385 -1.241", "H 0.126 2.575 0.517", "H 0.235 0.891 0.365", "H 1.250 0.977 -1.766", "H 1.476 4.359 -0.451"], "saddle 1": ["O 0.014 1.229 0.584", "Si 1.267 0.960 -0.438", "F 2.640 0.413 0.249", "F 1.779 2.544 -0.455", "C 1.042 0.717 -2.258", "Si -0.635 1.263 -2.900", "O 0.714 -1.149 -0.231", "N 0.619 -1.700 2.328", "O 0.610 1.778 3.257", "O -2.208 -0.213 0.985", "O -1.770 -2.157 -0.903", "H -0.835 -1.870 -0.773", "H 1.192 -0.331 -2.557", "H 1.799 1.327 -2.780", "H -0.871 2.698 -2.595", "H -1.731 0.474 -2.286", "H -0.705 1.086 -4.374", "H 1.384 -1.721 -0.636", "H 0.697 -1.407 0.788", "H -1.803 -3.064 -0.563", "H 1.327 -1.177 2.848", "H -0.760 0.611 0.689", "H -2.961 0.352 0.751", "H 0.573 2.738 3.377", "H 0.736 -2.686 2.572", "H -0.291 -1.408 2.692", "H 0.399 1.639 2.307", "H -2.220 -0.947 0.324"], "intermediate 1": ["O 0.728 2.071 -1.330", "Si -0.610 1.267 -0.678", "F -1.614 1.856 -1.976", "F 0.487 0.591 0.505", "C -1.678 2.063 0.640", "Si -3.114 1.007 1.197", "O 3.033 0.609 -1.617", "N 1.493 -1.782 -1.282", "O -0.923 -0.328 -1.161", "O 1.718 -3.119 1.222", "O 0.189 -1.218 2.464", "H 0.515 2.584 -2.123", "H -2.102 3.007 0.258", "H -1.077 2.300 1.533", "H -3.940 1.711 2.217", "H -4.010 0.665 0.060", "H -2.652 -0.268 1.808", "H 2.247 1.195 -1.485", "H 0.227 -0.530 1.761", "H 0.537 -1.361 -1.273", "H 1.583 -2.431 -2.070", "H 2.178 -1.003 -1.386", "H 3.634 0.827 -0.889", "H -1.518 -0.385 -1.922", "H 2.594 -3.101 1.636", "H 1.171 -2.481 1.747", "H 1.655 -2.293 -0.386", "H -0.750 -1.451 2.530"], "saddle 2": ["O -0.590 0.060 -1.845", "Si -1.877 0.367 -0.877", "F -1.940 1.978 -1.059", "F -3.276 -0.042 -1.559", "C -1.720 -2.312 -0.284", "Si -0.234 -3.097 0.424", "O 1.734 1.535 -1.473", "N 0.558 1.218 1.995", "O 2.536 -0.223 0.532", "O -1.808 0.201 0.743", "O 0.961 3.491 0.324", "H -0.320 -0.870 -1.903", "H -1.771 -2.492 -1.373", "H -2.650 -2.713 0.158", "H 1.009 -2.557 -0.221", "H -0.084 -2.804 1.884", "H -0.056 -4.589 0.331", "H 0.921 1.050 -1.742", "H 2.217 1.722 -2.292", "H 0.614 1.287 3.015", "H -0.360 0.830 1.703", "H 1.314 0.602 1.621", "H 2.160 -1.082 0.278", "H 2.369 0.358 -0.246", "H -1.737 -0.841 0.693", "H 0.670 2.156 1.552", "H 0.126 3.882 0.027", "H 1.234 2.887 -0.407"], "the products' complex": ["O 0.953 -1.686 -0.422", "Si -0.074 -1.225 -1.679", "F -0.566 0.112 -0.741", "F 0.452 -2.564 -2.626", "C -1.108 -0.147 2.770", "Si -2.275 -1.425 2.067", "O 0.482 -0.151 -2.855", "N 0.829 2.361 0.375", "O 1.179 2.424 -2.410", "O -1.637 -1.821 -1.756", "O 2.305 0.094 1.114", "H 1.462 -2.487 -0.614", "H -0.590 -0.541 3.659", "H -1.658 0.762 3.065", "H -1.542 -2.639 1.620", "H -3.033 -0.892 0.904", "H -3.270 -1.851 3.090", "H -0.150 2.135 0.576", "H 0.891 -0.583 -3.619", "H 1.428 1.561 0.697", "H 0.943 2.473 -0.662", "H 1.092 3.224 0.860", "H 0.554 2.989 -2.888", "H 0.901 1.494 -2.618", "H -0.352 0.130 2.021", "H -2.275 -1.280 -1.269", "H 3.218 0.111 0.788", "H 1.842 -0.579 0.552"]}, "run_times": ["search by a learned potential (OrbMol-v2) plus a model of solvation (28 atoms): 1,065 s on 32 vCPUs (AMD EPYC).", "convergence of saddles, with the descents to their ends, by B3LYP-D4 in C-PCM water, in PySCF, 2 runs (28 atoms): 788 to 999 s each on 8 vCPUs (AMD EPYC, Intel Xeon).", "relaxation of the lowest candidates by B3LYP-D4 in C-PCM water, in PySCF, 3 runs (28 atoms): 472 to 559 s each on 8 vCPUs (AMD EPYC, Intel Xeon).", "vibrations by B3LYP-D4 in C-PCM water, in PySCF, 5 runs (28 atoms): 812 to 1,330 s each on 16 vCPUs (AMD EPYC, Intel Xeon).", "search by a learned potential (OrbMol-v2) plus a model of solvation, 2 runs (12 to 16 atoms): 79 to 433 s each on 16 vCPUs (AMD EPYC).", "relaxation of the lowest candidates by B3LYP-D4 in C-PCM water, in PySCF, 5 runs (3 to 16 atoms): 17 to 158 s each on 4 vCPUs (AMD EPYC, Intel Xeon).", "vibrations by B3LYP-D4 in C-PCM water, in PySCF, 5 runs (3 to 16 atoms): 7 to 267 s each on 4 vCPUs (AMD EPYC, Intel Xeon).", "search by a learned potential (OrbMol-v2) plus a model of solvation, 3 runs (3 to 8 atoms): 10 to 118 s each on 4 vCPUs (AMD EPYC, Intel Xeon).", "def2-TZVPD single points in PySCF, in four functionals in SMD water, and in ωB97M-V also in C-PCM and a vacuum, 10 runs (3 to 28 atoms): 18 to 1,080 s each on 4 vCPUs (AMD EPYC, Intel Xeon)."]}